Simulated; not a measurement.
{"formula": "Rb4AuSb", "space_group": "C2/c", "property": "Mössbauer parameters", "of": {"nucleus": "197Au"}, "method": {"name": "r²SCAN", "program": "dft", "known_error": "Those of linear gold(I) were 11 to 38% too small, and those of square-planar gold(III) up to 1.9 mm/s off, most of all where the measured one is near zero."}, "notes": ["Spin–orbit coupling is left out, which can move the gradients at and beside Au and Sb. In our tests it moved some heavy elements' by next to nothing, and Bi's in Bi₂Se₃ by over half.", "The line was fitted to shifts from −1.47 to +2.45 mm/s, so one outside that range may be further off.", "The remaining notes are on the crystal's structure and ground state.", "In an intermetallic compound, boride, carbide or silicide of a transition metal, the gap in r²SCAN can be too wide as well as too narrow."], "caution": "The crystal's structure or ground state is in some doubt; see the notes after the results.", "structure": {"cell": {"a": 10.336, "b": 16.279, "c": 6.735, "beta": 109.66}, "sites": [["Rb", "8f", 0.1239, 0.1741, 0.0732], ["Rb", "8f", 0.1873, 0.4344, 0.3409], ["Au", "4e", 0, -0.0015, 0.25], ["Sb", "4e", 0, 0.6403, 0.25]], "relaxed_in": "r²SCAN", "starting_structure": "a calculated one from the Alexandria database"}, "values": {"sites": {"Au": {"isomer_shift_mm_per_s": null, "quadrupole_splitting_mm_per_s": -2.14, "Vzz_1e21_V_per_m2": -20.1, "asymmetry": 0.07, "Vzz_axis": "along c (towards a neighbouring Au)"}}}, "ground_state": {"method": "r²SCAN", "program": "dft", "energy_above_hull_meV_per_atom": 30, "magnetic_order": "none"}, "notes_on_the_results": {"notes": ["The parameters are for atoms at rest. Velocities are for the γ ray of 77.3 keV. The splitting has the sign of eQVzz, for the ground level's tabulated quadrupole moment Q of +547 mb (Stone, IAEA, INDC(NDS)-0833, 2021).", "At Au the isomer shift comes out as +7.77 mm/s.", "By Löwdin's projections in the DFT code, Au's d orbitals hold 9.94 electrons, and dxy + dx²−y² − (dxz + dyz)/2 − dz² is +0.01, with z along the axis of Vzz. These counts move charge from anions to cations, so they compare only between sites with like neighbours, and to about 0.03 electron. A positive imbalance makes Vzz more positive, but uneven p orbitals, which aren't counted, often outweigh it.", "The isomer shift is against a source in Pt, from the density at the nucleus by a straight line that is fitted to the measured shifts of 12 sites. It misses those by nearly a fifth of their range, so the shift isn't given as a value.", "The remaining notes are on the crystal's structure and ground state.", "The crystal's relaxation moved far from the starting structure."]}, "run_times": {"this_property": ["r²SCAN single point with electric field gradients (12 atoms, 80 k-points): 52 s on 4 vCPUs (Intel Xeon).", "r²SCAN single point (12 atoms, 80 k-points): 45 s on 4 vCPUs (Intel Xeon).", "Together these used 6.5 vCPU-minutes."]}}